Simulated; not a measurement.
{"formula": "SnS2", "space_group": "R-3m", "property": "Bader charges", "method": {"name": "r²SCAN+rVV10, with Bader's analysis of the density", "program": "our DFT code", "known_error": "In our tests on over 100 crystals, our DFT code's and VASP's mean charges of an element differed by 0.01 e in the median, and by about 0.3 e at most, in perchlorates, where our DFT code's match a calculation with all the electrons."}, "notes": ["A Bader charge is not an oxidation state: in a salt it's usually smaller, and in an alloy it also counts how the atoms share the space.", "Our own script averages the atoms' charges, and gives any maximum of the density on a bond between two like atoms of a non-metal or metalloid to those atoms.", "The values leave out spin–orbit coupling.", "The remaining notes are on the crystal's structure and ground state.", "A crystal with this formula and space group has been made, but this one began from another, predicted structure, and needn't have the same arrangement of atoms.", "The gap in r²SCAN+rVV10 is typically 20 to 30% too narrow, by our tests."], "structure": {"cell": {"a": 3.661, "c": 35.928}, "sites": [["Sn", "6c", 0, 0, 0.0829], ["S", "6c", 0, 0, 0.2097], ["S", "6c", 0, 0, 0.3755]], "relaxed_in": "r²SCAN+rVV10", "starting_structure": "a calculated one from the Open Quantum Materials Database"}, "values": {"mean_charges_e": {"Sn": 1.69, "S": -0.85}, "mean_basin_volumes_Å3": {"Sn": 14.4, "S": 27.6}}, "ground_state": {"method": "r²SCAN+rVV10", "program": "our DFT code", "energy_above_hull_meV_per_atom": 0, "magnetic_order": "none"}, "run_times": {"this_property": ["Our DFT code, r²SCAN+rVV10 single point with Bader charges (6 atoms, 338 k-points): 10 s on 4 vCPUs (AMD EPYC)."]}}